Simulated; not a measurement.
{"formula": "Al2Te3", "space_group": "Cc", "property": "refractive index and optical absorption", "method": {"name": "r²SCAN+rVV10 by independent particles, moved to HSE06's gap, without excitons, local fields, phonons or spin–orbit coupling", "program": "dft", "known_error": "In our tests on 54 crystals with direct gaps over 1.2 eV, it missed the refractive index measured below the gap by 3% on average, while Abbe numbers were about a quarter too high, and absorption near the edge was often only half the measured."}, "notes": ["If p, d or f levels of Te form a band edge, spin–orbit coupling mixes them, which can brighten a weak or forbidden transition, though not one that parity forbids, and can shrink the spread between polarisations.", "The onsets share the error of HSE06's gap. In our tests on 150 semiconductors to which it gave 1 to 4 eV, HSE06 missed the measured gap by 0.3 eV on average, and was up to about 1 eV too narrow in ionic ones.", "Coordinates of k are in the reciprocal axes of the conventional cell.", "The remaining notes are on the crystal's structure and ground state.", "The gap in r²SCAN+rVV10 is typically 20 to 30% too narrow, by our tests.", "With spin–orbit coupling a gap in r²SCAN+rVV10 is usually too narrow, so it needn't be nearer the real one than the gap without."], "caution": "Some of these results are doubtful; see the notes after them.", "values": {"refractive_index_at_long_wavelengths": 2.71, "electronic_permittivity": 7.32, "refractive_index_at_589_nm": 3.0, "refractive_index_at_589_nm_by_polarisation": {"at 9° from a": 2.95, "along b": 3.02, "nearly perpendicular to the ab plane": 3.04}, "birefringence_at_long_wavelengths": 0.064, "birefringence_at_589_nm": 0.084, "abbe_number": null, "onset_of_direct_absorption_at_1_per_μm_eV": 2.34, "onset_above_band_gap_eV": 0.26, "onset_of_direct_absorption_at_10_per_μm_eV": 3.15, "direct_absorption_at_589_nm_per_μm": 0, "efficiency_of_an_ideal_solar_cell_0.5_μm_thick_by_direct_absorption_percent": 14.1}, "structure": {"cell": {"a": 12.688, "b": 7.289, "c": 8.001, "beta": 120.5}, "sites": [["Al", "4a", 0, 0.0657, 0], ["Al", "4a", 0.1607, 0.4051, 0.4919], ["Te", "4a", 0.0237, 0.4184, 0.1069], ["Te", "4a", 0.2095, 0.0847, 0.6382], ["Te", "4a", 0.3627, 0.3961, 0.1146]], "relaxed_in": "r²SCAN+rVV10", "starting_structure": "a calculated one from the Materials Project"}, "ground_state": {"method": "r²SCAN+rVV10", "program": "dft", "energy_above_hull_meV_per_atom": 5, "magnetic_order": "none"}, "notes_on_the_results": {"notes": ["Every transition is moved up by 0.34 eV, which makes the least direct gap 2.23 eV, as in HSE06. The band gap in HSE06 is 2.08 eV, and without phonons nothing is absorbed between the two.", "The transition across r²SCAN+rVV10's least direct gap, at a point near k = (0.3, 0.48, −0.06), is weak: its Kane energy 2|p|²/m is 0.07 eV, as a mean over polarisations. The first transition at that point whose mean Kane energy is 1 eV or more lies 1.36 eV higher.", "Some polarisation reaches 1 per μm at 2.27 eV, and at 2.52 eV all of them do, a spread of 0.25 eV. The first polarisation lies along b and the last perpendicular to the bc plane, 90° apart.", "Up to 9 eV, the mean ε₂, smoothed by 0.1 eV, has a peak of 15 at 5.2 eV.", "The mean index rises by 0.2952 from 656 to 486 nm, for an Abbe number of 6.8, which doesn't count, since the crystal absorbs at or near those wavelengths.", "Sunlight (AM1.5G) offers 12.9 mA/cm² above the band gap of 2.08 eV, of which a film 500 nm thick on a mirror, with no reflection at its front, absorbs 8.6 by direct transitions. With only the radiative loss of a perfect absorber with that gap, a film's efficiency would be 14.1%.", "Spin–orbit coupling, which is left out, narrows the least direct gap by 0.15 eV, and may move the onsets by as much. The absorption at 589 nm could then be much stronger.", "The remaining notes are on the crystal's structure and ground state.", "The crystal lies 5 meV per atom above another structure of this formula, one from the Materials Project in space group P2_1/c."]}, "run_times": {"this_property": ["HSE06 single point with band energies (10 atoms, 30 k-points, bands at 10 k-points): 32 s on 16 vCPUs (AMD EPYC).", "r²SCAN+rVV10 single point with independent-particle optics (10 atoms, 60 k-points, 110 bands, k·p interpolation between the k-points): 64 s on 4 vCPUs (AMD EPYC).", "r²SCAN+rVV10 single point with independent-particle optics (10 atoms, 60 k-points, 1 k-point for the optics, 20 empty bands): 39 s on 4 vCPUs (AMD EPYC).", "Together these used 15 vCPU-minutes."]}}